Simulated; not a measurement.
{"formula": "LaZnSbO", "space_group": "P4/nmm", "property": "point defect", "of": {"defect": "Sb vacancy"}, "method": {"name": "DD-RSH-CAM supercell at one k-point, with the atoms held where r²SCAN left them after a search in PBEsol, and corrected for its size", "program": "VASP 6.6.1, with our DFT code for the band gap and the permittivities, and pydefect 0.10.1 for the correction", "known_error": "Seven anion vacancies' levels were 0.2 eV from measured ones on average."}, "notes": ["Charges from +3 to −3 were calculated, in a supercell of 48 atoms whose images lie 9.5 Å apart. There, at one mean-value k-point, away from Γ, VASP relaxed 25 defect structures with PBEsol, and then, with r²SCAN, the best at each charge that the defect held. A relaxation stops, often at its first step in the second functional, once it is predicted to gain under 4 meV more in the first or 8 meV in the second, and that gain is counted. One that runs out of steps may have up to 50 meV left. The size correction (after Kumagai and Oba) uses a static permittivity of 24 to 26 by axis, from our DFT code's perturbation theory with r²SCAN. That functional gives this crystal a direct gap of only 0.20 eV, so the permittivity is a rough one, from a coarse k-mesh that avoids the points of high symmetry.", "In our tests on nine oxides of Zn, Cd or main-group metals, DD-RSH-CAM's gap was always wider than the measured one, by 0.7 eV on average. So this gap may be too wide, and levels may lie nearer one edge or both than is given.", "The remaining notes are on the crystal's structure and ground state.", "With spin–orbit coupling a gap in r²SCAN is usually too narrow, so it needn't be nearer the real one than the gap without."], "caution": "Some of these results are doubtful; see the notes after them.", "structure": {"origin_choice": 2, "cell": {"a": 4.228, "c": 9.602}, "sites": [["La", "2c", 0.25, 0.25, 0.3796], ["Zn", "2a", 0.75, 0.25, 0], ["Sb", "2c", 0.25, 0.25, 0.8226], ["O", "2b", 0.75, 0.25, 0.5]], "relaxed_in": "r²SCAN", "starting_structure": "a calculated one from the Materials Project"}, "values": {"host_band_gap_eV": 0.79, "stable_charges": [1, 0], "transition_levels": [{"charges": "+1/0", "above_valence_band_eV": null, "below_conduction_band_eV": null}]}, "ground_state": {"method": "r²SCAN", "program": "our DFT code", "energy_above_hull_meV_per_atom": 0, "magnetic_order": "none"}, "notes_on_the_results": {"notes": ["Those differ slightly, which adds to the error of any difference between the runs, and can by itself fail a check.", "VASP then ran DD-RSH-CAM on five of the defect's structures and on the perfect cell, with the atoms held. Those are the states that were stable in r²SCAN or might become so, and the hybrid hasn't tested any other charge. The valence-band top is the perfect cell's highest level, moved by r²SCAN's step from its k-point to the true top, and the gap of 0.8 eV is DD-RSH-CAM's by our DFT code. Spin–orbit coupling is left out, and may narrow that gap by up to a few tenths of an eV. DD-RSH-CAM's share of exact exchange falls from 100% at short range to 10% at long range, which is the inverse of the crystal's electronic permittivity, and is half way between at 0.4 Å.", "A carrier that is widely spread in r²SCAN isn't shown to be localised in the hybrid. In so small a cell its exchange with itself and the size correction then make its level too deep, so that isn't settled.", "As the Fermi level rises through the gap, the defect's charge goes from +1 to 0. (+1/0) isn't settled, and came out 0.74 eV above the valence-band top and 0.05 eV below the conduction-band bottom. No negative state was found to be stable in the gap (though the crossing (0/−1) lies only 0.08 eV inside the conduction band).", "Counting from the valence-band top, the study from r²SCAN's energies, in HSE06's gap of 0.6 eV, has (+1/−1) at 0.47 eV. That puts (+1/−1) 0.11 eV below HSE06's conduction-band bottom.", "At a charge of +1, its 4 nearest Zn (at first 2.71 Å away) move about 0.35 Å inwards. At a charge of 0, with one unpaired electron and 36% of the atoms' spin on two Zn, its 4 nearest Zn (at first 2.71 Å away) move about 0.5 Å inwards.", "The remaining notes are on the crystal's structure and ground state.", "In r²SCAN, a gap as narrow as this crystal's is often half the real one, or less."]}, "run_times": {"this_property": ["Our DFT code, r²SCAN DFPT permittivity and Born charges with their ground state (8 atoms, 256 k-points, further k-points of its own for the field's response): 2.2 min on 4 vCPUs (Intel Xeon 6975P-C).", "Our DFT code, RPA@r²SCAN dielectric matrix at one q-point with its ground state (8 atoms, 4 k-points, 716 empty bands, 150 eV screening cutoff): 15 s on 16 vCPUs (Intel Xeon).", "Our DFT code, DD-RSH-CAM single point (8 atoms, 147 k-points): 77 s on 16 vCPUs (Intel Xeon).", "Our DFT code, DD-RSH-CAM's screened stand-in single point with band energies, 5 runs (8 atoms, 147 k-points): from 96 s (bands at 6 k-points) to 3.9 min (bands at 9 k-points) on 16 vCPUs (Intel Xeon), summing to 14 min.", "Our DFT code, r²SCAN single point (8 atoms, 64 k-points): 8 s on 4 vCPUs (Intel Xeon).", "Our DFT code, HSE06 single point (8 atoms, 147 k-points): 2.0 min on 16 vCPUs (Intel Xeon).", "Our DFT code, HSE06 single point with band energies, 5 runs (8 atoms, 147 k-points): from 2.5 min (bands at 5 k-points) to 4.9 min (bands at 9 k-points) on 16 vCPUs (Intel Xeon), summing to 19 min.", "Our DFT code, r²SCAN single point with band energies (8 atoms, 147 k-points, bands at 4 k-points): 11 s on 4 vCPUs (Intel Xeon).", "Our DFT code, r²SCAN DFPT permittivity and Born charges with their ground state (8 atoms, 75 k-points): 5.6 min on 4 vCPUs (Intel Xeon).", "Our DFT code, r²SCAN DFPT Γ-point phonons with their ground state (8 atoms, 75 k-points): 6.2 min on 16 vCPUs (Intel Xeon).", "pydefect, finite-size charge corrections, 32 runs: 2 to 3 s each on 4 vCPUs (AMD EPYC), summing to 81 s.", "Its runs, timed or not, include those on the perfect crystal, and the semilocal search for the defect's structures."]}}